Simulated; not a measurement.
{"formula": "BaSrGe4", "space_group": "Immm", "property": "Bader charges", "method": {"name": "r²SCAN, with Bader's analysis of the density", "program": "our DFT code", "known_error": "In our tests on over 100 crystals, our DFT code's and VASP's mean charges of an element differed by 0.01 e in the median, and by about 0.3 e at most, in perchlorates, where our DFT code's match a calculation with all the electrons."}, "notes": ["A Bader charge is not an oxidation state: in a salt it's usually smaller, and in an alloy it also counts how the atoms share the space.", "Our own script averages the atoms' charges, and gives any maximum of the density on a bond between two like atoms of a non-metal or metalloid to those atoms.", "Electrons between the atoms, as in an electride, count as an atom's unless the density has a maximum there."], "structure": {"cell": {"a": 4.141, "b": 8.211, "c": 9.578}, "sites": [["Ba", "2a", 0, 0, 0], ["Sr", "2c", 0.5, 0.5, 0], ["Ge", "8l", 0, 0.3369, 0.2371]], "relaxed_in": "r²SCAN", "starting_structure": "a calculated one from the Alexandria database"}, "values": {"mean_charges_e": {"Ba": 1.23, "Sr": 1.39, "Ge": -0.65}, "mean_basin_volumes_Å3": {"Ba": 28.1, "Sr": 20.7, "Ge": 28.5}}, "ground_state": {"method": "r²SCAN", "program": "our DFT code", "energy_above_hull_meV_per_atom": 89, "magnetic_order": "none"}, "run_times": {"this_property": ["Our DFT code, r²SCAN single point with Bader charges (6 atoms, 576 k-points): 21 s on 4 vCPUs (AMD EPYC)."]}}